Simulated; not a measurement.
{"fragment": "CH3CCC(CH3)O", "formula": "C5H6O", "face": "RhAl(110)", "about": "Part of a network of reactions for the thermal atomic layer deposition of RhAl on itself. The slab was cut from the crystal at rev-vdW-DF2's lattice (a = 2.990 Å), and is 6.4 Å thick, with its lowest 50% of atoms held and Al and Rh outermost. In rev-vdW-DF2 it had the lowest surface energy of 8 endings of 5 low-index faces that aren't polar, each in its smallest cell, at chemical potentials midway between those of the film's equilibria with its two neighbouring solids. In rev-vdW-DF2's tests of this slab with Cl, CO and an adatom, a finer k-mesh than the energies' moved an energy of adsorption by up to 0.04 eV (2.3%), a wider cell (where the site was the same) by 0.009 eV (0.5%), and more held layers by 0.06 eV (3.7%), where the percentages are of those energies' mean size.", "method": "Plane-wave PAW DFT. rev-vdW-DF2 made the structures and vibrations, from starts that learned potentials proposed, and r²SCAN+rVV10, optB88-vdW and RPBE are single points on those structures. optB88-vdW is close kin to rev-vdW-DF2, so their agreement shows little, and RPBE has no dispersion, so it binds large fragments too weakly. A star marks what is adsorbed. Each fragment is alone in its cell on a clean face, where a film that grows is crowded and rough. Energies are electronic, with no zero-point energy unless they say so. The slab is Al32Rh32, with its lowest 32 atoms held, in a cell of 1.01 nm² by 25 Å, with a dipole correction. Its k-mesh is 2×2 shifted for structures and 3×3 for energies, which are extrapolated from a Gaussian smearing of 0.2 eV. Each energy had a search for lower electronic states. rev-vdW-DF2's also tested for a magnet, and the other methods have spin only where it found one. Free molecules and solids were relaxed in rev-vdW-DF2 too, in cells and meshes of their own, and each method has one cutoff for them and the slab. Atoms count as bonded within 1.22 times the sum of their covalent radii plus 0.1 Å, and hollows of different stacking aren't told apart. Wavenumbers are with the slab held still, so by the reduced mass the stretch of a bond to one of its atoms is too low, by up to about half where that atom is much the lighter.", "search": "The learned potential PET-MAD relaxed 112 starts, which were made by docking it at random sites. It then tried 96 changes to the lowest. Another learned potential relaxed 144 more starts. DFT relaxed 5 of the proposed structures.", "known_errors": ["Against 9 binding energies of H, O and small molecules on Ru, Rh and Ir, derived from measurements, the mean absolute error was 0.33 eV (29% of the mean size) in rev-vdW-DF2, 0.49 (43%) in r²SCAN+rVV10, 0.33 (29%) in optB88-vdW and 0.29 (25%) in RPBE. In rev-vdW-DF2, all of them were too strong. RPBE's error is mostly that of NH₃ and two alkanes, which it binds too weakly or not at all. In rev-vdW-DF2, 7 differences between them of over 0.2 eV (0.61 on average) were 25% off, and 100% had the right sign. So rev-vdW-DF2 missed our pass mark (0.2 eV and 25%, with differences under 50% off and 85% right in sign). Trends between faces are barely tested. No measured case had a halogen, a precursor or a large ligand, or was on Mo or a compound.", "A random 75 early fragments were searched again, about three times as hard and from another seed. In rev-vdW-DF2 that found a state over 0.1 eV lower (3% of a mean formation energy) in 6 of them, by at most 0.8 eV. The larger ones among them had had about 50 to 65 starts on PET-MAD, where later ones have 112."], "adsorption_energy_eV": {"reaction": "CH3CCC(CH3)O(g) → CH3CCC(CH3)O*", "rev-vdW-DF2": -2.81, "r²SCAN+rVV10": -3.04, "optB88-vdW": -2.76, "RPBE": -1.44, "range": "1.60 eV, 64% of their mean size (0.28 eV without RPBE)", "signs": "agree"}, "formation_energy_eV": {"reaction": "5 CH4(g) + H2O(g) → CH3CCC(CH3)O* + 8 H2(g)", "rev-vdW-DF2": 4.66, "r²SCAN+rVV10": 5.26, "optB88-vdW": 4.57, "RPBE": 6.44, "range": "1.87 eV, 36% of their mean size (0.69 eV without RPBE)", "signs": "agree"}, "desorption": {"about": "Whole, by detailed balance with an ideal gas, assuming that every collision sticks with no barrier, on 15 sites a nm². It may react sooner. The adsorbate's atoms vibrate harmonically on a rigid slab, with imaginary modes and those under 50 cm⁻¹ raised to that, which understates the entropy of what is loosely bound.", "°C": [200, 300, 400], "rev-vdW-DF2_zero_point_change_on_adsorbing_eV": 0.04, "free_energy_of_adsorption_at_10_Pa_eV": {"rev-vdW-DF2": [-1.28, -0.97, -0.66], "r²SCAN+rVV10": [-1.52, -1.2, -0.89], "optB88-vdW": [-1.24, -0.93, -0.62], "RPBE": [0.08, 0.39, 0.7]}, "log10_rate_constant_per_s": {"rev-vdW-DF2": [-9.7, -4.6, -1.1], "r²SCAN+rVV10": [-12.2, -6.7, -2.8], "optB88-vdW": [-9.3, -4.2, -0.7], "RPBE": [4.8, 7.4, 9.1], "range": [17.0, 14.1, 11.9], "range_without_RPBE": [2.9, 2.5, 2.1]}}, "in_rev-vdW-DF2": {"bonded": "C to 2 Rh; C to 1 Al and 1 Rh; O to 1 Al", "bonds_to_the_slab_Å": {"C5–Rh(s)": [2.08, 2.41], "C6–Rh(s)": [2.13], "C6–Al(s)": [2.15], "O12–Al(s)": [1.88]}, "own_bonds_Å": {"C1–C5": 1.51, "C5–C6": 1.39, "C6–C7": 1.41, "C7–C8": 1.5, "C7–O12": 1.3}, "bader_charge_e": -1.19, "bader_charges_e": {"C1": 0.02, "C5": -0.2, "C6": -0.6, "C7": 0.72, "C8": 0.02, "O12": -1.29}, "work_function_eV": {"clean": 5.05, "with_it": 4.26}, "d_band_centre_of_the_bonded_atoms_when_clean_eV": -1.61, "largest_move_of_a_slab_atom_Å": 0.23, "wavenumbers_cm-1": "67 75 103 120 153 182 206 234 261 303 353 470 541 561 661 784 939 982 989 999 1044 1219 1331 1334 1345 1407 1417 1419 1423 1497 2906 2937 2966 2989 2995 3054", "poses_and_their_eV_above_it_on_the_structures_mesh": [["C to 2 Rh; C to 1 Al and 1 Rh; O to 1 Al", 0.0], ["C to 1 Al and 2 Rh (×2); C to 1 Al; O to 1 Al", 0.53]], "structure_Å": "C1 0.00 0.00 2.86; H2 0.60 -0.89 2.63; H3 0.61 0.71 3.45; H4 -0.84 -0.34 3.48; C5 -0.58 0.66 1.63; C6 -0.84 2.03 1.58; C7 -1.01 3.11 2.47; C8 -1.69 2.97 3.80; H9 -1.08 3.48 4.56; H10 -2.66 3.49 3.76; H11 -1.85 1.93 4.07; O12 -0.75 4.31 2.06; Rh(s) 0.44 1.97 -0.11; Rh(s) -1.23 -0.33 -0.08; Al(s) -2.27 2.16 -0.01; Al(s) -0.41 4.56 0.23"}, "run_times": ["a search for a fragment's poses with the learned potential PET-MAD (76 atoms): 393 s on 16 vCPUs (AMD EPYC).", "relaxations with a learned potential, and not DFT (76 atoms): 25 s on one shared H100.", "rev-vdW-DF2 relaxation of a slab, 6 runs (64 to 76 atoms): 21 to 193 s each on 16 vCPUs (AMD EPYC, Intel Xeon).", "rev-vdW-DF2 single point on a slab, with a search for lower electronic states, 3 runs (64 to 76 atoms): 12 to 277 s each on 16 vCPUs (AMD EPYC).", "r²SCAN+rVV10 single point on a slab, with a search for lower electronic states, 2 runs (64 to 76 atoms): 72 to 86 s each on 16 vCPUs (AMD EPYC).", "optB88-vdW single point on a slab, with a search for lower electronic states, 2 runs (64 to 76 atoms): 21 to 89 s each on 16 vCPUs (AMD EPYC).", "RPBE single point on a slab, with a search for lower electronic states, 2 runs (64 to 76 atoms): 18 to 25 s each on 16 vCPUs (AMD EPYC).", "rev-vdW-DF2 force constants of an adsorbate by finite differences in the DFT code, 2 runs (76 atoms): 309 to 406 s each on 16 vCPUs (AMD EPYC)."]}